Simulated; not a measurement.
{"formula": "Zr2Re", "space_group": "P4_2/mnm", "property": "electric field gradients and quadrupole couplings", "method": {"name": "r²SCAN", "program": "dft", "known_error": "In our tests on 74 crystals, 83 quadrupole couplings of various elements lay typically 10% from the measured ones, and within 25% four times in five, though small ones can be far off."}, "notes": ["The gradients are for atoms at rest. Vzz is the tensor's principal value of largest size. A coupling is the size of eQVzz/h, for the isotope's tabulated quadrupole moment Q (Stone, IAEA, INDC(NDS)-0833, 2021). A site's number counts its element's sites in the structure's order. The gradients are calculated with harder PAW data than usual, which can change the gradients at elements other than Re by about a tenth.", "Spin–orbit coupling is left out, which can move the gradients at and beside Re. In our tests it moved some heavy elements' by next to nothing, and Bi's in Bi₂Se₃ by over half.", "The remaining notes are on the crystal's structure and ground state.", "A real form can lie above another if it is made at high pressure or temperature. DFT can also misrank two forms, as r²SCAN puts rutile above anatase, and hcp Co above bcc."], "caution": "Some of these results are doubtful; see the notes after them.", "structure": {"cell": {"a": 10.199, "c": 5.658}, "sites": [["Zr", "4f", 0.3982, 0.3982, 0], ["Zr", "8i", 0.1296, 0.4675, 0], ["Zr", "8j", 0.1836, 0.1836, 0.2507], ["Re", "2a", 0, 0, 0], ["Re", "8i", 0.0666, 0.7537, 0]], "relaxed_in": "r²SCAN", "starting_structure": "a calculated one from the Materials Project"}, "values": {"sites": {"Zr1": {"Vzz_1e21_V_per_m2": -11.0, "asymmetry": 0.02, "isotope": "91Zr", "quadrupole_coupling_size_MHz": 46.8, "highest_NQR_line_MHz": 14.0}, "Zr2": {"Vzz_1e21_V_per_m2": 18.8, "asymmetry": 0.19, "isotope": "91Zr", "quadrupole_coupling_size_MHz": 80.2, "highest_NQR_line_MHz": 23.9}, "Zr3": {"Vzz_1e21_V_per_m2": 10.4, "asymmetry": 0.33, "isotope": "91Zr", "quadrupole_coupling_size_MHz": 44.2, "highest_NQR_line_MHz": 13.0}, "Re1": {"Vzz_1e21_V_per_m2": 18.2, "asymmetry": 0.81, "Vzz_axis": "along c", "isotope": "187Re", "quadrupole_coupling_size_MHz": 856, "highest_NQR_line_MHz": 233}, "Re2": {"Vzz_1e21_V_per_m2": 6.27, "asymmetry": 0.9, "Vzz_axis": "at right angles to c", "isotope": "187Re", "quadrupole_coupling_size_MHz": 294, "highest_NQR_line_MHz": 79.2}}}, "ground_state": {"method": "r²SCAN", "program": "dft", "energy_above_hull_meV_per_atom": 105, "magnetic_order": "none"}, "notes_on_the_results": {"notes": ["By Löwdin's projections, Re1's d orbitals hold 6.01 electrons, and dxy + dx²−y² − (dxz + dyz)/2 − dz² is −0.06, with z along the axis of Vzz; Re2's d orbitals hold 6.02 electrons, and dxy + dx²−y² − (dxz + dyz)/2 − dz² is −0.07, with z along the axis of Vzz. These counts move charge from anions to cations, so they compare only between sites with like neighbours, and to about 0.03 electron. A positive imbalance makes Vzz more positive, but uneven p orbitals, which aren't counted, often outweigh it.", "At Zr1, Zr2 and Zr3, a coarser mesh of k-points may change the gradient by up to a quarter, or by 0.04 × 10²¹ V/m² where it is small.", "Where the asymmetry is near 1, Vzz's sign and axis say little.", "The remaining notes are on the crystal's structure and ground state.", "Another structure of this formula, one from Alexandria in space group Cmcm, lies 65 meV per atom below the crystal."]}, "run_times": {"this_property": ["r²SCAN single point with electric field gradients, 2 runs (30 atoms, 800 eV cutoff): 53 s (80 k-points) and 79 s (225 k-points) on 16 vCPUs (AMD EPYC).", "r²SCAN single point (30 atoms, 160 k-points): 34 s on 16 vCPUs (AMD EPYC).", "Together these used 44 vCPU-minutes."]}}